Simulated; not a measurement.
{"formula": "TiRhPtAl", "space_group": "I-4m2", "property": "electric field gradients and quadrupole couplings", "method": {"name": "r²SCAN", "program": "dft", "known_error": "These runs use's own PAW data, which differ from the ground state's."}, "notes": ["The gradients are for atoms at rest. Vzz is the tensor's principal value of largest size. A coupling is the size of eQVzz/h, for the isotope's tabulated quadrupole moment Q (Stone, IAEA, INDC(NDS)-0833, 2021).", "Spin–orbit coupling is left out, which can move the gradients at and beside Pt. In our tests it moved some heavy elements' by next to nothing, and Bi's in Bi₂Se₃ by over half.", "We haven't compared a gradient at Pt with measurement, so the known error doesn't cover it."], "caution": "Some of these results are doubtful; see the notes after them.", "structure": {"cell": {"a": 4.015, "c": 7.174}, "sites": [["Ti", "2a", 0, 0, 0], ["Rh", "2c", 0, 0.5, 0.25], ["Pt", "2d", 0, 0.5, 0.75], ["Al", "2b", 0, 0, 0.5]], "relaxed_in": "r²SCAN", "starting_structure": "a calculated one from the Alexandria database"}, "values": {"sites": {"Ti": {"Vzz_1e21_V_per_m2": -0.38, "asymmetry": 0.0, "isotope": "49Ti", "quadrupole_coupling_size_MHz": 2.24, "highest_NQR_line_MHz": 0.48}, "Rh": {"Vzz_1e21_V_per_m2": -3.74, "asymmetry": 0.0}, "Pt": {"Vzz_1e21_V_per_m2": -1.89, "asymmetry": 0.0, "Vzz_axis": "along c"}, "Al": {"Vzz_1e21_V_per_m2": 0.42, "asymmetry": 0.0, "isotope": "27Al", "quadrupole_coupling_size_MHz": 1.48, "highest_NQR_line_MHz": 0.444}}}, "ground_state": {"method": "r²SCAN", "program": "dft", "energy_above_hull_meV_per_atom": 16, "magnetic_order": "none"}, "notes_on_the_results": {"notes": ["By Löwdin's projections in the DFT code, Pt's d orbitals hold 8.92 electrons, and dxy + dx²−y² − (dxz + dyz)/2 − dz² is −0.07, with z along the axis of Vzz. These counts move charge from anions to cations, so they compare only between sites with like neighbours, and to about 0.03 electron. A positive imbalance makes Vzz more positive, but uneven p orbitals, which aren't counted, often outweigh it.", "The gradient at Pt is what is left of large parts that cancel.", "At Ti, Rh and Al, a coarser mesh of k-points may change the gradient by up to a quarter, or by 0.04 × 10²¹ V/m² where it is small."]}, "run_times": {"this_property": ["r²SCAN single point with electric field gradients (4 atoms, 18,000 k-points): 2.7 min on 4 vCPUs (Intel Xeon).", "r²SCAN single point with electric field gradients on a coarser k-mesh as a check (4 atoms, 6,400 k-points): 62 s on 4 vCPUs (Intel Xeon).", "r²SCAN single point (4 atoms, 3,888 k-points): 31 s on 4 vCPUs (AMD EPYC).", "Together these used 17 vCPU-minutes."]}}